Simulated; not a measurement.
{"formula": "LaRh5As2", "space_group": "Immm", "property": "relaxed structure and formation energy", "method": {"name": "r²SCAN", "program": "dft", "known_error": "On compounds other than oxides and halides in our tests, it missed measured formation enthalpies by 0.06 eV per atom and volumes by 1.6% on average. Its competing phases and elements may have used one too. Put on one zero, their energies agreed within 0.13 meV per atom in nine of ten, but about one magnetic run in fifty ended in another state."}, "notes": ["A learned potential took the relaxation's first steps, and DFT finished it. No distortion of lower symmetry was looked for, except any that an order of spins or orbitals brings, so the crystal may be unstable against one.", "The hull is built from a list of measured and predicted phases of these elements, in the same method. Most of those were relaxed by a learned potential and then loosely by DFT, which in a few left the potential's cell as it was.", "In our tests the cohesive energies of 22 transition metals missed by 0.4 eV per atom on average, and a compound carries its elements' errors in proportion.", "The states at the Fermi level are averaged over about 0.1 eV.", "A label such as Rh1 counts that element's sites, in the structure's order.", "The formation energy is relative to double hcp La, fcc Rh and black As (not its usual form).", "Our list of phases has no other structure of this formula, so none was compared."], "structure": {"cell": {"a": 3.963, "b": 6.961, "c": 9.702}, "sites": [["La", "2a", 0, 0, 0], ["Rh", "2d", 0.5, 0, 0.5], ["Rh", "8l", 0, 0.1962, 0.354], ["As", "4j", 0.5, 0, 0.257]], "relaxed_in": "r²SCAN", "before_relaxation": {"source": "a calculated one from the Alexandria database", "space_group": "Immm", "cell": {"a": 3.976, "b": 7.043, "c": 9.767}, "sites": [["La", "2a", 0, 0, 0], ["Rh", "2d", 0.5, 0, 0.5], ["Rh", "8l", 0, 0.1966, 0.3543], ["As", "4j", 0.5, 0, 0.2562]]}}, "values": {"formation_energy_eV_per_atom": -0.709, "energy_above_hull_meV_per_atom": 11, "cohesive_energy_eV_per_atom": 5.32, "band_gap_eV": 0.0, "states_at_fermi_level_per_eV_per_atom": 0.56, "unenhanced_sommerfeld_coefficient_mJ_per_K2_per_mol_of_atoms": 1.32, "density_g_per_cm3": 9.97, "volume_Å3_per_atom": 16.73, "magnetic_order": "none", "dimensions_of_bonding": 3, "is_polar": false, "nearest_neighbours_Å": {"Rh–As": 2.36, "La–As": 3.19}, "neighbours": {"La": "4 As at 3.19 Å, 14 Rh (8 at 3.23, 2 at 3.48 and 4 at 3.70 Å) and 2 La at 3.96 Å", "Rh1": "2 As at 2.36 Å (180° apart), 8 Rh at 2.79 Å and 2 La at 3.48 Å", "Rh2": "3 As (1 at 2.37 and 2 at 2.58 Å), 6 Rh at 2.73 to 2.93 Å and 2 La at 3.23 Å", "As": "7 Rh (1 at 2.36, 2 at 2.37 and 4 at 2.58 Å) and 2 La at 3.19 Å"}, "lowest_mixture_of_other_formulas": [{"formula": "LaRh3As2", "space_group": "C2/m", "share_of_atoms": 0.75, "formation_energy_eV_per_atom": -0.96, "structure_is_from": "Alexandria"}, {"formula": "Rh", "share_of_atoms": 0.25}], "energy_above_that_mixture_meV_per_atom": 11}, "notes_on_the_results": {"notes": ["Through its 4 As, La shares edges with 2 La and 4 Rh, and corners with 20 Rh. Through its 2 As, Rh1 shares corners with 4 La and 12 Rh (Rh–As–Rh 69 to 117°). Through its 3 As, Rh2 shares edges with 1 La and 3 Rh, and corners with 4 La and 12 Rh (Rh–As–Rh 69 to 137°).", "The relaxed crystal is itself among the listed phases, one from Alexandria.", "No lower state came from starting with parallel spins."]}, "run_times": {"relaxation_and_ground_state": ["The learned potential PET-MAD, first guess at the structure, which DFT may not use (8 atoms): 12 s on 4 vCPUs (AMD EPYC).", "r²SCAN single point, 5 runs (8 atoms): from 11 s (72 k-points, spin-polarised) to 20 s (288 k-points, spin-polarised, light settings) on 4 vCPUs (AMD EPYC), summing to 75 s.", "r²SCAN relaxation (8 atoms, 288 k-points, 5 steps): 8 s on 16 vCPUs (AMD EPYC).", "r²SCAN single point with band energies (8 atoms, 320 k-points, bands at 286 k-points): 12 s on 16 vCPUs (AMD EPYC).", "Together these used 11 vCPU-minutes."]}}